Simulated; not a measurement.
{"material": "amorphous Sc₀.₉Mg₀.₁O₁.₄₅ on monolayer MoTe₂", "family": "amorphous insulators on monolayer channels", "design": {"channel": "MoTe2", "host": "Sc", "guest": "Mg", "share": 0.1, "nitrogen": 0}, "what": "one periodic stack of amorphous Sc₀.₉Mg₀.₁O₁.₄₅ and monolayer MoTe₂, with two interfaces", "formula": "Mg6Mo12Sc54H8O91Te24", "method": "A stack is periodic, with one perfect trigonal prismatic sheet of 12 formula units between the two faces of a film of the insulator. The film was melted and quenched alone by the learned potential PET-MAD, with every mass set to 25 u, and four hydrogens on each face, which extra anions balance (two H₂O in an oxide). Restraints kept it within 21 Å, the anions apart, and each hydrogen on an anion near its face. That potential, with D3's dispersion, laid the sheet on the film and set the stack's height. Then r²SCAN+rVV10 relaxed its atoms for up to about eight steps at Γ, and r²SCAN at one other k-point lined up the sheet and the film's middle by the potentials at their atoms. The insulator's edges are medians over 6 cells of the glass alone, which PET-MAD quenched and r²SCAN relaxed. They are from PBE0 with 1/ε∞ of exact exchange, in one snapshot of PET-MAD's zero-point and 300 K vibrations. The sheet is cut from the 2H crystal, as r²SCAN+rVV10 relaxes that. Its edges are the free sheet's in HSE06, each moved as spin–orbit coupling moves r²SCAN's. The code is our DFT code, but for the crystal, the spin–orbit shifts and the glass's ε∞, which are VASP's.", "check_against_measurements": {"summary": "This method failed its check, against 20 barriers for holes by photoemission on MoS₂ and WS₂ of one or more layers. A change of insulator was 1.31 eV off (root mean square), where 0.5 was allowed and predicting no change gives 1.28. The values were 1.0 eV off, and the worst, one each of TiO₂ and ZnO, 2.5 eV. Three changes of channel on silica were 0.95 eV off, against 0.57. Six conduction edges by internal photoemission were from 0.4 eV too low to 1.4 eV too high. These figures are from before hydrogen was tethered to the anions in the melt. The channel's gap, which the barrier for electrons subtracts, is unchecked, as are the density, the permittivity and the bonds.", "properties": {}}, "caveats": ["The barriers rest on the dipoles of the film's faces, which the potential and the assumed amount of hydrogen set, and the standard errors leave that out. The potential feels no long-range field, and nothing keeps a film unpolarised. So a stack's barriers are for the film's middle, between faces whose own can differ by 2 eV. An insulator that is grown on a sheet may meet it quite differently, and its screening of the sheet's gap isn't included.", "A stack has a gap if r²SCAN gives it over 0.3 eV at its one k-point. The others are averaged in, and the mean is unsound if they are the majority.", "By our own rule, a cell is partly crystallised if its cations' strongest Bragg peak is over half a perfect crystal's. Glassy ones have 0.15 to 0.4 of it, and some lie between.", "The hybrid's gaps of these glasses can miss those of real films by about 2 eV either way. Silica's is 9.9 eV against a measured 8.9 (Afanas'ev and Stesmans, 2000).", "The quick quench leaves defects in some films, such as molecules of water, or silicon with under four anions."], "this_stack": {"electron_barrier_ev": 2.587, "hole_barrier_ev": 2.006, "r2scan_gap_at_one_k_point_ev": 1.499}, "mean_of_all_stacks": {"electron_barrier_ev": 2.63, "hole_barrier_ev": 1.961, "percent_with_a_gap": 100.0}, "partly_crystallised": false, "strongest_bragg_peak_of_the_cations": 0.292, "closest_pair_across_without_hydrogen": {"atoms": "Te–O", "angstrom": 3.04}, "hydrogens_on_no_anion": 0, "oxygens_with_two_or_more_hydrogens": 0, "quench_ps": 14.4, "structure_from_learned_potential": {"lattice_angstrom": [[12.271, 0.0, 0.0], [-6.135, 10.627, 0.0], [0.0, 0.0, 23.472]], "sites_fractional": [["Mo", 0.175, 0.6871, 0.0728], ["Te", 0.8421, 0.3545, 0.998], ["Te", 0.843, 0.3547, 0.1515], ["Mo", 0.3425, 0.0219, 0.0731], ["Te", 0.008, 0.687, 0.9968], ["Te", 0.0113, 0.6882, 0.1513], ["Mo", 0.1762, 0.1882, 0.0736], ["Te", 0.8436, 0.8563, 0.9964], ["Te", 0.8419, 0.855, 0.1506], ["Mo", 0.3418, 0.5202, 0.0723], ["Te", 0.0079, 0.1903, 0.9989], ["Te", 0.009, 0.1878, 0.1501], ["Mo", 0.5093, 0.8577, 0.0707], ["Te", 0.1748, 0.5202, 0.9962], ["Te", 0.1781, 0.5228, 0.1503], ["Mo", 0.5072, 0.353, 0.073], ["Te", 0.1743, 0.0188, 0.9982], ["Te", 0.1756, 0.0213, 0.15], ["Mo", 0.6772, 0.6921, 0.0727], ["Te", 0.3419, 0.3524, 0.9955], ["Te", 0.3422, 0.3547, 0.1495], ["Mo", 0.8408, 0.0204, 0.0737], ["Te", 0.5088, 0.6881, 0.9952], ["Te", 0.5092, 0.6923, 0.146], ["Mo", 0.677, 0.1878, 0.0746], ["Te", 0.3401, 0.8545, 0.995], ["Te", 0.3426, 0.856, 0.1474], ["Mo", 0.8456, 0.5222, 0.0747], ["Te", 0.5111, 0.1863, 0.9977], ["Te", 0.5089, 0.1882, 0.1498], ["Mo", 0.0074, 0.8528, 0.0743], ["Te", 0.6784, 0.5239, 0.9992], ["Te", 0.6762, 0.5222, 0.148], ["Mo", 0.01, 0.357, 0.0747], ["Te", 0.6771, 0.0236, 0.9953], ["Te", 0.6735, 0.0191, 0.15], ["O", 0.2972, 0.2867, 0.6785], ["Sc", 0.7909, 0.7789, 0.4706], ["Sc", 0.7231, 0.9901, 0.4846], ["O", 0.51, 0.5557, 0.2557], ["O", 0.676, 0.834, 0.4235], ["Sc", 0.3935, 0.2122, 0.3676], ["O", 0.1717, 0.6511, 0.6565], ["O", 0.8714, 0.2122, 0.4897], ["O", 0.6203, 0.7391, 0.7496], ["O", 0.4432, 0.4559, 0.8416], ["O", 0.4771, 0.926, 0.3991], ["O", 0.2005, 0.6039, 0.8246], ["Sc", 0.1871, 0.0203, 0.8459], ["Sc", 0.255, 0.5942, 0.3239], ["Sc", 0.6514, 0.2354, 0.6598], ["Sc", 0.8608, 0.8185, 0.6435], ["O", 0.8821, 0.9741, 0.4948], ["O", 0.9514, 0.7567, 0.4747], ["Sc", 0.0649, 0.1866, 0.8145], ["Sc", 0.1619, 0.0842, 0.7176], ["O", 0.5233, 0.7705, 0.6369], ["O", 0.6964, 0.6535, 0.6451], ["Sc", 0.7945, 0.9427, 0.3526], ["O", 0.2187, 0.9714, 0.6829], ["O", 0.3474, 0.1279, 0.8908], ["Sc", 0.2959, 0.8856, 0.4006], ["O", 0.4543, 0.5161, 0.6031], ["Sc", 0.0319, 0.4122, 0.8246], ["Sc", 0.5208, 0.4746, 0.4506], ["O", 0.7096, 0.9659, 0.7969], ["O", 0.81, 0.2972, 0.3397], ["O", 0.1637, 0.4817, 0.5019], ["O", 0.9764, 0.7577, 0.6046], ["Sc", 0.7409, 0.1393, 0.7744], ["O", 0.411, 0.0756, 0.5263], ["O", 0.5103, 0.2746, 0.7746], ["O", 0.2387, 0.8589, 0.5942], ["Mg", 0.8492, 0.5613, 0.4625], ["O", 0.3535, 0.3114, 0.4298], ["O", 0.7391, 0.3607, 0.4414], ["Sc", 0.4805, 0.7513, 0.4202], ["Sc", 0.5573, 0.7513, 0.283], ["O", 0.9859, 0.5277, 0.4202], ["O", 0.0456, 0.0622, 0.8784], ["O", 0.0238, 0.0016, 0.6442], ["Sc", 0.4006, 0.9016, 0.5305], ["Sc", 0.1092, 0.7852, 0.6691], ["Sc", 0.252, 0.8151, 0.8167], ["O", 0.5442, 0.4184, 0.3607], ["Mg", 0.4724, 0.0909, 0.7492], ["O", 0.2729, 0.1582, 0.5839], ["Sc", 0.5186, 0.8306, 0.8], ["O", 0.3287, 0.6955, 0.5658], ["Sc", 0.4048, 0.4436, 0.3198], ["O", 0.0652, 0.1895, 0.7258], ["Sc", 0.3298, 0.5296, 0.8278], ["Sc", 0.0107, 0.164, 0.4708], ["O", 0.0974, 0.5765, 0.2973], ["O", 0.1323, 0.9879, 0.5044], ["O", 0.8393, 0.2035, 0.6652], ["O", 0.464, 0.6402, 0.3494], ["O", 0.2933, 0.2475, 0.3136], ["O", 0.0584, 0.3025, 0.4113], ["O", 0.764, 0.0803, 0.403], ["Sc", 0.0832, 0.0726, 0.5666], ["O", 0.2792, 0.6853, 0.3988], ["O", 0.069, 0.0917, 0.4049], ["Mg", 0.2467, 0.4043, 0.4604], ["O", 0.4666, 0.1647, 0.6732], ["O", 0.5932, 0.3526, 0.8804], ["Mg", 0.4577, 0.0557, 0.8652], ["O", 0.0354, 0.9589, 0.7777], ["O", 0.6306, 0.4049, 0.6499], ["Sc", 0.9419, 0.114, 0.6624], ["O", 0.7928, 0.939, 0.679], ["O", 0.3246, 0.9981, 0.7984], ["O", 0.2393, 0.1829, 0.796], ["O", 0.1942, 0.4143, 0.6264], ["O", 0.4733, 0.9587, 0.6122], ["O", 0.3705, 0.7923, 0.7372], ["Sc", 0.311, 0.1556, 0.494], ["O", 0.8827, 0.4359, 0.8508], ["O", 0.3317, 0.541, 0.7379], ["O", 0.2418, 0.8192, 0.4785], ["Mg", 0.1988, 0.3714, 0.7073], ["O", 0.728, 0.7818, 0.2994], ["O", 0.608, 0.0643, 0.7083], ["O", 0.2906, 0.0512, 0.4124], ["Sc", 0.9126, 0.5552, 0.5911], ["O", 0.117, 0.8122, 0.3697], ["O", 0.7095, 0.5998, 0.4315], ["O", 0.6405, 0.9369, 0.3093], ["Sc", 0.5154, 0.6235, 0.6849], ["Sc", 0.9747, 0.7726, 0.7939], ["O", 0.9188, 0.2256, 0.8111], ["O", 0.961, 0.4176, 0.6025], ["Sc", 0.1542, 0.5293, 0.5835], ["O", 0.426, 0.8823, 0.8534], ["Sc", 0.4107, 0.2818, 0.841], ["O", 0.5522, 0.507, 0.7312], ["Sc", 0.0977, 0.8095, 0.5328], ["Sc", 0.6262, 0.5257, 0.5794], ["O", 0.5265, 0.8442, 0.5014], ["O", 0.9902, 0.167, 0.5822], ["Sc", 0.8969, 0.3183, 0.4209], ["O", 0.9521, 0.1017, 0.3062], ["Sc", 0.1219, 0.2274, 0.3459], ["Sc", 0.62, 0.0622, 0.3565], ["O", 0.8819, 0.8373, 0.3847], ["O", 0.1623, 0.3623, 0.8433], ["O", 0.4262, 0.5708, 0.4697], ["Sc", 0.4714, 0.3293, 0.7007], ["Sc", 0.7468, 0.5588, 0.7059], ["O", 0.7618, 0.3215, 0.735], ["O", 0.6984, 0.2497, 0.5794], ["O", 0.1849, 0.2478, 0.5128], ["O", 0.1089, 0.83, 0.8554], ["O", 0.0682, 0.4327, 0.7388], ["O", 0.518, 0.3753, 0.5191], ["O", 0.6581, 0.6856, 0.5329], ["O", 0.8778, 0.76, 0.7184], ["O", 0.4946, 0.6837, 0.8429], ["O", 0.6163, 0.1548, 0.8212], ["Sc", 0.6404, 0.9663, 0.6429], ["Sc", 0.346, 0.0484, 0.6143], ["Sc", 0.6883, 0.3709, 0.362], ["Sc", 0.6051, 0.6007, 0.8091], ["O", 0.3764, 0.7269, 0.2667], ["O", 0.057, 0.6241, 0.5363], ["O", 0.1047, 0.7327, 0.753], ["O", 0.548, 0.1898, 0.3498], ["O", 0.2339, 0.4225, 0.3291], ["O", 0.7703, 0.5087, 0.5401], ["Sc", 0.8504, 0.225, 0.5739], ["O", 0.823, 0.5568, 0.3323], ["Sc", 0.0621, 0.9227, 0.4184], ["Sc", 0.2081, 0.6188, 0.738], ["O", 0.7487, 0.5455, 0.792], ["Sc", 0.6968, 0.3595, 0.8109], ["O", 0.8001, 0.7702, 0.8332], ["Sc", 0.1509, 0.6163, 0.4651], ["Sc", 0.3603, 0.7863, 0.6429], ["Sc", 0.4882, 0.6808, 0.5493], ["Sc", 0.7533, 0.6684, 0.3508], ["O", 0.7237, 0.0303, 0.5697], ["Sc", 0.9255, 0.3973, 0.6889], ["Sc", 0.0108, 0.6297, 0.3458], ["Sc", 0.7919, 0.8788, 0.7624], ["Sc", 0.2935, 0.3431, 0.5956], ["Mg", 0.6493, 0.3218, 0.5184], ["O", 0.8986, 0.5479, 0.6762], ["H", 0.8637, 0.3231, 0.3067], ["H", 0.3463, 0.7657, 0.2401], ["H", 0.5621, 0.5386, 0.2307], ["H", 0.9344, 0.1107, 0.267], ["H", 0.621, 0.4137, 0.9106], ["H", 0.8998, 0.5109, 0.8712], ["H", 0.0482, 0.095, 0.916], ["H", 0.8152, 0.8172, 0.8682]]}, "structure_after_r2scan": {"lattice_angstrom": [[12.271, 0.0, 0.0], [-6.135, 10.627, 0.0], [0.0, 0.0, 23.472]], "sites_fractional": [["Mo", 0.1698, 0.7085, 0.0754], ["Te", 0.8347, 0.3749, 0.9991], ["Te", 0.8378, 0.3762, 0.1543], ["Mo", 0.3342, 0.0413, 0.0771], ["Te", 0.0012, 0.7074, 0.9994], ["Te", 0.0031, 0.7081, 0.1528], ["Mo", 0.168, 0.2063, 0.0745], ["Te", 0.8367, 0.8761, 0.9978], ["Te", 0.8348, 0.8758, 0.1531], ["Mo", 0.3337, 0.5393, 0.074], ["Te", 0.0002, 0.2091, 0.9995], ["Te", 0.0012, 0.2082, 0.1508], ["Mo", 0.5016, 0.88, 0.0744], ["Te", 0.1681, 0.5421, 0.9977], ["Te", 0.1702, 0.5413, 0.152], ["Mo", 0.5, 0.3746, 0.075], ["Te", 0.1691, 0.0378, 0.0001], ["Te", 0.1668, 0.0418, 0.1532], ["Mo", 0.6715, 0.7123, 0.0749], ["Te", 0.334, 0.3722, 0.9969], ["Te", 0.3311, 0.3718, 0.1507], ["Mo", 0.8327, 0.0396, 0.0752], ["Te", 0.5022, 0.711, 0.9981], ["Te", 0.5022, 0.7121, 0.1479], ["Mo", 0.6723, 0.2102, 0.0772], ["Te", 0.3339, 0.8774, 0.9983], ["Te", 0.3351, 0.8759, 0.1522], ["Mo", 0.8364, 0.5402, 0.0764], ["Te", 0.5033, 0.2061, 0.0011], ["Te", 0.5029, 0.2106, 0.1529], ["Mo", 0.0001, 0.8743, 0.0764], ["Te", 0.6701, 0.5438, 0.0002], ["Te", 0.6692, 0.5428, 0.1506], ["Mo", 0.0019, 0.3777, 0.0756], ["Te", 0.669, 0.0446, 0.998], ["Te", 0.6685, 0.0416, 0.1529], ["O", 0.3088, 0.2862, 0.6741], ["Sc", 0.793, 0.7806, 0.4688], ["Sc", 0.7241, 0.9937, 0.4845], ["O", 0.4726, 0.5435, 0.2531], ["O", 0.6781, 0.8373, 0.4205], ["Sc", 0.3678, 0.1711, 0.36], ["O", 0.1788, 0.6486, 0.6559], ["O", 0.871, 0.2058, 0.4917], ["O", 0.6286, 0.7407, 0.7497], ["O", 0.453, 0.4559, 0.8419], ["O", 0.4651, 0.9077, 0.3914], ["O", 0.2084, 0.6017, 0.823], ["Sc", 0.1947, 0.0204, 0.8448], ["Sc", 0.2518, 0.5747, 0.3328], ["Sc", 0.6578, 0.2382, 0.6611], ["Sc", 0.8673, 0.8182, 0.6427], ["O", 0.8842, 0.9774, 0.4887], ["O", 0.9507, 0.7524, 0.4744], ["Sc", 0.0755, 0.1881, 0.8119], ["Sc", 0.1713, 0.0845, 0.7158], ["O", 0.531, 0.7724, 0.6368], ["O", 0.7048, 0.6547, 0.6474], ["Sc", 0.7879, 0.9156, 0.3453], ["O", 0.2241, 0.9681, 0.6814], ["O", 0.3554, 0.1262, 0.8904], ["Sc", 0.2817, 0.8565, 0.3972], ["O", 0.4672, 0.5247, 0.6042], ["Sc", 0.0421, 0.4122, 0.8229], ["Sc", 0.5253, 0.4618, 0.4523], ["O", 0.7166, 0.9665, 0.7956], ["O", 0.7891, 0.2824, 0.3348], ["O", 0.158, 0.4757, 0.4993], ["O", 0.9788, 0.7526, 0.6049], ["Sc", 0.7485, 0.1405, 0.7748], ["O", 0.415, 0.0697, 0.5236], ["O", 0.521, 0.2757, 0.7746], ["O", 0.2423, 0.8555, 0.5928], ["Mg", 0.8404, 0.5535, 0.4615], ["O", 0.3973, 0.2787, 0.4274], ["O", 0.7136, 0.3497, 0.4395], ["Sc", 0.4839, 0.7535, 0.419], ["Sc", 0.5418, 0.7415, 0.2815], ["O", 0.967, 0.5111, 0.4219], ["O", 0.0561, 0.0684, 0.8777], ["O", 0.0321, 0.0018, 0.6423], ["Sc", 0.3969, 0.8926, 0.5296], ["Sc", 0.1133, 0.7801, 0.6684], ["Sc", 0.2573, 0.8121, 0.8163], ["O", 0.5633, 0.4504, 0.3551], ["Mg", 0.4778, 0.0912, 0.7487], ["O", 0.279, 0.1549, 0.5798], ["Sc", 0.5263, 0.8308, 0.7994], ["O", 0.3349, 0.6921, 0.5659], ["Sc", 0.4052, 0.4374, 0.325], ["O", 0.0762, 0.1906, 0.7227], ["Sc", 0.3377, 0.5267, 0.826], ["Sc", 0.0156, 0.1664, 0.4711], ["O", 0.0869, 0.5328, 0.3054], ["O", 0.1308, 0.981, 0.5032], ["O", 0.845, 0.2005, 0.6654], ["O", 0.4577, 0.6378, 0.3502], ["O", 0.2877, 0.2482, 0.3126], ["O", 0.015, 0.2671, 0.403], ["O", 0.7304, 0.0896, 0.4095], ["Sc", 0.0929, 0.0739, 0.5653], ["O", 0.2723, 0.6715, 0.4028], ["O", 0.0833, 0.0911, 0.4056], ["Mg", 0.2548, 0.4216, 0.4554], ["O", 0.472, 0.1655, 0.6725], ["O", 0.6029, 0.3552, 0.8828], ["Mg", 0.464, 0.0524, 0.8645], ["O", 0.0463, 0.9616, 0.7773], ["O", 0.6417, 0.4075, 0.6519], ["Sc", 0.9499, 0.1131, 0.6603], ["O", 0.8012, 0.9392, 0.6784], ["O", 0.3307, 0.9963, 0.7977], ["O", 0.2511, 0.185, 0.794], ["O", 0.2083, 0.4119, 0.6197], ["O", 0.4764, 0.9573, 0.6119], ["O", 0.3795, 0.7905, 0.7366], ["Sc", 0.3113, 0.141, 0.4899], ["O", 0.8935, 0.4352, 0.8504], ["O", 0.3402, 0.5391, 0.7359], ["O", 0.2372, 0.8095, 0.4781], ["Mg", 0.2102, 0.3711, 0.7011], ["O", 0.708, 0.7546, 0.2983], ["O", 0.6138, 0.066, 0.7091], ["O", 0.2686, 0.0167, 0.4057], ["Sc", 0.9131, 0.5479, 0.5914], ["O", 0.1015, 0.7798, 0.3692], ["O", 0.7078, 0.5968, 0.4353], ["O", 0.6398, 0.928, 0.3062], ["Sc", 0.5228, 0.6244, 0.6852], ["Sc", 0.9816, 0.7718, 0.7939], ["O", 0.9293, 0.2258, 0.8082], ["O", 0.9674, 0.4143, 0.6034], ["Sc", 0.1605, 0.5266, 0.5821], ["O", 0.4315, 0.8797, 0.853], ["Sc", 0.4204, 0.2817, 0.841], ["O", 0.5609, 0.5088, 0.7323], ["Sc", 0.097, 0.8046, 0.5327], ["Sc", 0.6366, 0.5331, 0.5805], ["O", 0.5275, 0.8432, 0.4998], ["O", 0.9979, 0.1661, 0.5788], ["Sc", 0.8643, 0.2859, 0.4188], ["O", 0.9461, 0.077, 0.3055], ["Sc", 0.1115, 0.2147, 0.3479], ["Sc", 0.606, 0.0509, 0.3504], ["O", 0.8766, 0.8242, 0.3816], ["O", 0.1706, 0.3618, 0.8426], ["O", 0.4353, 0.5616, 0.4716], ["Sc", 0.4802, 0.3317, 0.7011], ["Sc", 0.7567, 0.5611, 0.7073], ["O", 0.7704, 0.3208, 0.7365], ["O", 0.704, 0.2514, 0.5807], ["O", 0.2022, 0.2564, 0.5047], ["O", 0.1163, 0.8303, 0.8553], ["O", 0.0784, 0.4314, 0.7366], ["O", 0.5152, 0.3789, 0.5278], ["O", 0.6727, 0.6988, 0.5363], ["O", 0.8881, 0.7625, 0.7184], ["O", 0.5012, 0.6821, 0.8417], ["O", 0.6253, 0.1565, 0.8232], ["Sc", 0.6458, 0.9674, 0.6438], ["Sc", 0.3523, 0.0456, 0.6136], ["Sc", 0.6715, 0.3568, 0.3586], ["Sc", 0.6132, 0.603, 0.8098], ["O", 0.3572, 0.7147, 0.2729], ["O", 0.0587, 0.6199, 0.5383], ["O", 0.1125, 0.7318, 0.7526], ["O", 0.5307, 0.1765, 0.3414], ["O", 0.2479, 0.4148, 0.366], ["O", 0.7712, 0.5037, 0.5399], ["Sc", 0.8545, 0.2238, 0.5747], ["O", 0.813, 0.5381, 0.3309], ["Sc", 0.0579, 0.9072, 0.4159], ["Sc", 0.2171, 0.6173, 0.7369], ["O", 0.7589, 0.5472, 0.7933], ["Sc", 0.7064, 0.36, 0.8127], ["O", 0.8099, 0.7732, 0.8328], ["Sc", 0.1329, 0.6038, 0.4642], ["Sc", 0.3671, 0.7847, 0.6426], ["Sc", 0.4975, 0.6831, 0.55], ["Sc", 0.7347, 0.6405, 0.3503], ["O", 0.7283, 0.0289, 0.5706], ["Sc", 0.9325, 0.3954, 0.6895], ["Sc", 0.9963, 0.5991, 0.3449], ["Sc", 0.7995, 0.8801, 0.7617], ["Sc", 0.3149, 0.346, 0.5889], ["Mg", 0.6415, 0.3148, 0.5203], ["O", 0.9076, 0.5478, 0.6769], ["H", 0.8513, 0.3176, 0.305], ["H", 0.3173, 0.7452, 0.2473], ["H", 0.5343, 0.5316, 0.2325], ["H", 0.9287, 0.0909, 0.2669], ["H", 0.6287, 0.43, 0.9051], ["H", 0.9109, 0.5076, 0.873], ["H", 0.0575, 0.1043, 0.9144], ["H", 0.8264, 0.8229, 0.8671]]}, "definitions": "The barrier for holes is the channel's valence edge less the insulator's, and that for electrons is the insulator's conduction edge less the channel's. By our own rule, the glass's valence edge passes over one filled level for every 20 anions, which in oxides usually puts it 0.2 to 0.7 eV under the highest, and with nitrogen can put it further. Its conduction edge passes over up to as many empty levels that are spread over fewer than ten atoms.", "run_times": ["r²SCAN and HSE06 on the channel in our DFT code, 2 runs (3 to 12 atoms): 17 to 235 s each on 16 vCPUs (AMD EPYC, Intel Xeon).", "melt, quench and vibrations of the glass with PET-MAD, 6 runs (108 atoms): 917 to 2,908 s each on 4 vCPUs (AMD EPYC, Intel Xeon).", "r²SCAN relaxation of the glass in our DFT code, 6 runs (108 atoms): 104 to 347 s each on 16 vCPUs (AMD EPYC, Intel Xeon).", "levels of the glass in our DFT code, once with HSE06 and twice with dielectric-dependent PBE0, 6 runs (108 atoms): 238 to 462 s each on 16 vCPUs (AMD EPYC).", "melt and quench of the film with PET-MAD, 16 runs (159 atoms): 1,037 to 3,453 s each on 4 vCPUs (AMD EPYC, Intel Xeon).", "relaxation of the sheet on the film with PET-MAD and D3, 16 runs (195 atoms): 449 to 844 s each on 4 vCPUs (AMD EPYC).", "r²SCAN+rVV10 relaxation of the stack in our DFT code, 15 runs (195 atoms): 122 to 194 s each on 16 vCPUs (AMD EPYC).", "r²SCAN+rVV10 relaxation of the stack in our DFT code, with no result as it stopped with an error, 2 runs: 103 to 145 s each on 16 vCPUs (AMD EPYC)."]}